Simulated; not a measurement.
{"formula": "C12H16F6N2O4V2", "space_group": "P-1", "property": "dielectric response", "method": {"name": "r²SCAN+rVV10 finite displacements for the vibrations and the Born charges, by forces and Berry phases, and HSE06 perturbation theory for the electronic permittivity, at 0 K, in its magnetic order", "program": "dft", "known_error": "In our tests of this method on magnetic insulators in which HSE06 gave a value, most of them with a U, the electronic permittivity was typically 5% from the measured one (12 crystals, whose mean errors reached 10%), and the static one typically 7% (15, many measured at room temperature, whose mean errors reached 21%), but no tested crystal was molecular or hydrogen-bonded or was made of layers or chains."}, "notes": ["Perturbation theory here doesn't take r²SCAN with spin, so the electronic permittivity is HSE06's, on the same structure.", "Harmonic stretches of bonds to H lie several per cent above the real ones.", "The indices and the reflectance, at normal incidence, hold well below the gap and above the vibrations, and the polarisability is by Clausius and Mossotti's relation. A single permittivity is a mean over directions, and the single index and the reflectance follow from the mean electronic permittivity. The principal indices are listed lowest first, and the birefringence is their spread.", "Tensors have x along a and y in the plane of a and b, and a Born tensor is that of the atom at its site's listed position, with a row for each direction of the field. An element's sites are numbered in the structure's order.", "The listed frequencies are harmonic, at Γ and transverse, with each degenerate set given once. Stability away from Γ wasn't calculated.", "The remaining notes are on the crystal's structure and ground state.", "Without a U, the gap in r²SCAN+rVV10 of a compound with moments on an open d shell can be several times too narrow.", "r²SCAN+rVV10 can choose the wrong magnetic order, or give one to a crystal that really has none."], "caution": "Some of these results are doubtful; see the notes after them.", "values": {"static_permittivity": null, "electronic_permittivity": 2.82, "ionic_permittivity": null, "refractive_index": 1.68, "principal_refractive_indices": [1.495, 1.631, 1.887], "birefringence": 0.392, "reflectance_below_the_gap": 0.064, "electronic_polarisability_Å3_per_formula_unit": 34.7, "static_permittivity_tensor": null, "electronic_permittivity_tensor": [[2.48, 0.04, -0.51], [0.04, 2.66, -0.04], [-0.51, -0.04, 3.32]], "born_charges_e": [{"site": "N", "mean": -0.69, "tensor": [[-0.59, -0.22, 0.64], [-0.11, -0.13, 0.18], [0.71, 0.4, -1.35]]}, {"site": "H1", "mean": 0.29, "tensor": [[0.27, 0.2, 0.01], [0.17, 0.44, -0.03], [-0.01, -0.14, 0.16]]}, {"site": "H2", "mean": 0.6, "tensor": [[0.78, 0.07, -0.33], [0.09, 0.39, -0.03], [-0.46, -0.05, 0.65]]}, {"site": "H3", "mean": 0.27, "tensor": [[0.22, -0.08, -0.05], [-0.01, 0.27, -0.02], [-0.05, 0.07, 0.33]]}, {"site": "H4", "mean": 0.17, "tensor": [[0.21, -0.04, 0.03], [-0.03, 0.17, 0.06], [0.02, 0.07, 0.13]]}, {"site": "H5", "mean": 0.87, "tensor": [[0.8, 0.23, -0.69], [0.1, 0.26, -0.18], [-0.79, -0.4, 1.54]]}, {"site": "H6", "mean": 0.18, "tensor": [[0.19, -0.04, 0.01], [-0.06, 0.23, 0.02], [0.02, -0.02, 0.11]]}, {"site": "H7", "mean": 0.63, "tensor": [[0.76, -0.08, 0.36], [-0.1, 0.41, -0.03], [0.52, -0.05, 0.71]]}, {"site": "H8", "mean": 0.13, "tensor": [[0.14, -0.04, 0.05], [-0.01, 0.15, 0.01], [0.1, 0.07, 0.09]]}, {"site": "V", "mean": 3.68, "tensor": [[3.58, -0.12, -0.21], [-0.05, 3.55, -0.09], [-0.05, 0.05, 3.91]]}, {"site": "C1", "mean": 0.34, "tensor": [[0.23, -0.1, -0.31], [0.17, 0.11, -0.33], [-0.32, 0.1, 0.68]]}, {"site": "C2", "mean": 0.4, "tensor": [[0.31, 0.25, -0.28], [-0.12, 0.04, 0.26], [-0.41, -0.42, 0.86]]}, {"site": "C3", "mean": -0.41, "tensor": [[-0.33, 0.04, 0.34], [0.22, 0.06, -0.37], [0.41, -0.08, -0.96]]}, {"site": "C4", "mean": -0.38, "tensor": [[-0.23, -0.16, 0.23], [-0.23, -0.34, 0.38], [0.24, 0.31, -0.58]]}, {"site": "C5", "mean": 0.57, "tensor": [[0.28, 0.07, -0.49], [0, 0.27, 0], [-0.38, -0.13, 1.17]]}, {"site": "C6", "mean": -0.14, "tensor": [[-0.11, 0.06, 0.14], [0.05, 0.07, 0.04], [-0.01, 0, -0.39]]}, {"site": "O1", "mean": -1.23, "tensor": [[-1.19, 0.01, -0.01], [0.04, -1.24, 0.3], [0, 0.34, -1.27]]}, {"site": "O2", "mean": -1.36, "tensor": [[-0.83, 0.1, 0.08], [0.03, -1.59, 0.56], [0.05, 0.49, -1.66]]}, {"site": "F1", "mean": -1.24, "tensor": [[-2.52, 0.01, 0.04], [0, -0.55, 0.04], [-0.02, 0.03, -0.64]]}, {"site": "F2", "mean": -1.3, "tensor": [[-1.02, 0.02, 0.02], [-0.01, -1.07, -0.32], [-0.04, -0.5, -1.8]]}, {"site": "F3", "mean": -1.38, "tensor": [[-0.95, -0.19, 0.41], [-0.13, -1.53, -0.43], [0.46, -0.15, -1.67]]}], "infrared_active_frequencies_cm-1": [35, 67, 91, 107, 111, 114, 131, 174, 183, 203, 226, 259, 274, 292, 295, 300, 320, 383, 410, 461, 481, 495, 502, 548, 556, 566, 666, 678, 751, 789, 839, 856, 871, 969, 1002, 1009, 1024, 1026, 1081, 1086, 1123, 1227, 1267, 1298, 1328, 1377, 1414, 1530, 1553, 1651, 1665, 1731, 2975, 3143, 3192, 3207, 3216, 3235, 3371, 3492], "permittivity_that_each_adds": null, "other_optical_frequencies_cm-1": [43, 67, 77, 87, 100, 107, 116, 130, 143, 163, 200, 218, 234, 248, 259, 262, 291, 307, 311, 316, 359, 414, 485, 486, 502, 515, 570, 655, 663, 730, 743, 818, 870, 894, 902, 930, 980, 1007, 1017, 1037, 1077, 1083, 1125, 1226, 1236, 1314, 1337, 1362, 1413, 1519, 1545, 1657, 1658, 1680, 1708, 2971, 3134, 3191, 3208, 3217, 3234, 3364, 3460], "highest_polar_longitudinal_frequency_cm-1": 3505}, "structure": {"cell": {"a": 3.851, "b": 10.266, "c": 11, "alpha": 63.05, "beta": 82.94, "gamma": 87.03}, "sites": [["N", "2i", 0.1423, 0.2559, 0.0795], ["H", "2i", 0.082, 0.4257, 0.133], ["H", "2i", 0.0728, 0.3906, 0.4686], ["H", "2i", 0.1989, 0.0814, 0.0338], ["H", "2i", 0.1747, 0.0828, 0.7523], ["H", "2i", 0.3089, 0.3213, -0.0077], ["H", "2i", 0.307, 0.7192, 0.6541], ["H", "2i", 0.4691, 0.3908, 0.4753], ["H", "2i", 0.4637, 0.8821, 0.4518], ["V", "2i", 0.3303, 0.6598, 0.2502], ["C", "2i", 0.0092, 0.3138, 0.1631], ["C", "2i", 0.0773, 0.1176, 0.107], ["C", "2i", 0.1269, 0.971, 0.7742], ["C", "2i", 0.1961, 0.7698, 0.7173], ["C", "2i", 0.2623, 0.9167, 0.6819], ["C", "2i", 0.4593, 0.0147, 0.5538], ["O", "2i", 0.2935, 0.4271, 0.4098], ["O", "2i", 0.3482, 0.8264, 0.1363], ["F", "2i", 0.175, 0.3769, 0.723], ["F", "2i", 0.2613, 0.6944, 0.4117], ["F", "2i", 0.409, 0.5737, 0.127]], "relaxed_in": "r²SCAN+rVV10", "starting_structure": "a measured one from the Crystallography Open Database"}, "ground_state": {"method": "r²SCAN+rVV10", "program": "dft", "energy_above_hull_meV_per_atom": 151, "magnetic_order": "antiferromagnetic"}, "notes_on_the_results": {"notes": ["The static permittivity is too unsure to count as a result. A polar vibration, at 35 cm⁻¹, is too near zero to tell whether the crystal would distort, since for such a vibration a real frequency under 60 cm⁻¹ can't be told from an imaginary one. As calculated, the static permittivity would be principal values of 4.67, 5.72 and 6.86, with a mean of 5.75. The polar vibrations' mean frequency, weighted by what each adds and taken over inverse squares, is only roughly 64 cm⁻¹.", "The lowest optical vibration's kinetic energy is 63% C and 11% H, and the highest one's 96% H.", "Where the gap without exact exchange is narrow or closed, as it is here, HSE06's electronic permittivity can be far off.", "The structure's symmetry forbids piezoelectricity.", "For comparison, the crystal was relaxed again and calculated wholly in PBEsol, with a U of 2.4 eV on V, without dispersion forces. Its volume there is 8.5% larger. Its gap on the k-mesh is then 1.27 eV. That gives a mean electronic permittivity of 2.87 and no firm static one, with the lowest vibration at 35 cm⁻¹. That relaxation, and any run in PBEsol with phonons or Berry phases, count in this record's times, but not in its values."]}, "run_times": {"this_property": ["r²SCAN+rVV10 finite-difference Γ-point phonons with their ground state (84 atoms, 36 k-points, spin-polarised): 63 min on 16 vCPUs (AMD EPYC).", "r²SCAN+rVV10 single point with Berry-phase polarisation, 127 runs (84 atoms, 80 k-points, spin-polarised): 28 s to 7.2 min each on 16 vCPUs, summing to 4.1 h.", "HSE06 single point (84 atoms, 12 k-points, spin-polarised): 2.1 min on 16 vCPUs (Intel Xeon).", "HSE06 DFPT permittivity and Born charges with their ground state (84 atoms, 12 k-points, further k-points of its own for the field's response, spin-polarised): 12 min on 32 vCPUs (AMD EPYC).", "PBEsol+U single point, 2 runs (84 atoms, 12 k-points, spin-polarised): 15 to 18 s each on 16 vCPUs.", "PBEsol+U search for the lowest filling of the orbitals (84 atoms, 4 k-points, spin-polarised, light settings): 8 s on 16 vCPUs (AMD EPYC).", "PBEsol+U relaxation, 3 runs (84 atoms, spin-polarised): from 11 s (12 k-points, 2 steps) to 62 s (12 k-points, 21 steps) on 16 vCPUs (AMD EPYC), summing to 1.8 min.", "PBEsol+U single point with band energies, 2 runs (84 atoms, 60 k-points, spin-polarised): 34 s (bands at 30 k-points) and 79 s (bands at 83 k-points) on 16 vCPUs (AMD EPYC).", "PBEsol+U DFPT Γ-point phonons, permittivity and Born charges with their ground state (84 atoms, 36 k-points, further k-points of its own for the field's response, spin-polarised): 26 min on 16 vCPUs (AMD EPYC).", "Together these used 98 vCPU-hours."]}}